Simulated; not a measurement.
{"material": "amorphous SiO₂/largely crystalline HfO₂ with an oxide layer of 75% Zr and 25% Ge", "family": "dipole layers between amorphous silica and largely crystalline hafnia", "design": {"dopant": "Zr", "codopant": "Ge", "share": 25}, "added_cations_1e14_per_cm2": {"Ge": 1.81, "Zr": 5.44}, "method": "Learned potentials made this structure. NEP89 quenched the two films, and PET-MAD relaxed them, and then, with every mass set to 25 u, melted the middle of the stack at 5000 K, held it at 3200 K for 4.5 ps, cooled it to 1400 K in 9 ps and then to 100 K, and relaxed it. r²SCAN at 500 eV (PAW, Γ point, dipole correction) then relaxed it for up to 12 steps, towards 0.12 eV/Å. Atoms tagged 0 stayed where the potentials put them, and those tagged 2 moved as one body. The undoped stacks' and crystalline oxides' values were calculated beforehand in the DFT code, with the same PAW files. A threshold shift is the vacuum step of a blank, which is the same stack with a layer of HfO₂, less this stack's.", "check_against_measurements": "This method missed its check: for six elements, differences between mean shifts were 0.32 V off, where 0.25 was allowed and predicting no change gives 0.44. That supports a large change's direction, and not its size. The other quantities are unchecked. No measured shift was compared for Ge. No measured shift was compared for Zr.", "limits": "There is no silicon channel, gate metal or fixed charge, and the layer was put at the interface by hand. The potentials have no explicit long-range electrostatics. PET-MAD's energies favour large dipoles more than r²SCAN's do, so it probably exaggerates differences between layers. The slab's free faces can set its gap. The melt's height is fixed by an assumed volume for each oxide, which the added thickness mostly repeats.", "note": "This is one small glass. Its step scatters from glass to glass by 0.6 to 1.2 V, depending on the layer, so only the mean of many is a prediction. A state's shares are as the DFT code divides it among the atoms, and another division would give other shares.", "zero_of_the_shifts": "The blank only adds HfO₂ to HfO₂, which should shift nothing, yet its vacuum step lies 0.26 ± 0.05 V from that of the stack with no layer, for an unknown cause. So the zero of these shifts is unsure by about that much, and those from the blank were mostly more negative than the measured ones. This layer's mean shift is negative from the blank and positive from the stack with no layer, so the calculation doesn't show which way it moves a threshold.", "threshold_shift_of_all_cells_V": {"mean": -0.097, "standard_error": 0.07, "cells": 127, "mean_from_the_stack_with_no_layer": 0.168}, "r2SCAN": {"vacuum_step_hafnia_less_silica_eV": -0.753, "slab_gap_eV": 4.105, "highest_filled_state_shares": {"O": 0.95, "Si": 0.0, "Hf": 0.04, "Zr": 0.01, "Ge": 0.0}, "lowest_empty_state_shares": {"O": 0.47, "Si": 0.03, "Hf": 0.07, "Zr": 0.23, "Ge": 0.2}, "threshold_shift_V": -0.87, "largest_force_left_eV_per_angstrom": 0.108, "dopants": {"Ge": {"effective_coordination_number": 4.29, "oxygen_bond_angstrom": 1.809, "share_of_its_oxygens_on_Si": 0.22, "share_of_its_oxygens_on_Hf": 0.22}, "Zr": {"effective_coordination_number": 4.85, "oxygen_bond_angstrom": 2.069, "share_of_its_oxygens_on_Si": 0.11, "share_of_its_oxygens_on_Hf": 0.71}}, "Si_O_Si_bridges": 46, "oxygens_on_one_Si": 4, "O_O_bonds": 0}, "structure_from_the_learned_potentials": {"cell_angstrom": [10.5, 10.5, 29.0], "elements": "O Si O Si O O O Si Si Si Si O O O O O O O Si O O O O O O O O Si Si O O O Si Si Si Si O O O O O Si O Si Si O O Si O O O Si Si Si O O Si O O O O O O O O O O Si Si O O Si O O O O Hf O Hf O Hf O O O O O O O Hf O O O O Hf O Hf Hf Hf Hf Hf O O O O O O O O Hf Hf O O O O O O O O Hf Hf O O Hf O Hf O O Hf O Hf O Hf O O Hf O Hf O Hf Hf O Hf O O O Zr O O Zr O Ge O O O O O O O Zr Zr O Zr Ge O O O Zr O", "tags": "111000110111011110001100110111010010110011110001111000000001000001000001122112111111121221121221221122221211112111222112122222222112112122121122111111111111111111111111", "positions_angstrom": [[7.644, 7.261, 13.638], [3.452, 1.92, 11.895], [6.661, 2.382, 10.135], [8.991, 2.382, 6.306], [5.299, 9.043, 7.205], [9.316, 6.219, 5.22], [2.458, 0.836, 12.61], [8.901, 0.547, 11.417], [4.609, 7.704, 7.788], [2.374, 4.701, 11.593], [6.425, 2.127, 11.758], [1.755, 10.409, 10.25], [9.418, 9.768, 7.568], [10.395, 1.015, 11.876], [6.953, 5.609, 9.593], [3.194, 5.95, 12.316], [4.426, 5.13, 9.44], [3.86, 3.095, 8.093], [1.38, 1.75, 6.665], [6.755, 5.609, 5.212], [5.292, 1.744, 15.02], [4.918, 7.621, 9.371], [10.026, 8.776, 5.219], [5.055, 3.831, 5.954], [6.317, 3.384, 12.786], [8.764, 0.933, 9.841], [8.08, 2.36, 7.66], [4.682, 6.436, 12.896], [9.893, 5.43, 11.404], [0.806, 4.842, 11.953], [10.437, 7.407, 7.418], [8.812, 9.438, 11.645], [5.292, 5.45, 5.886], [2.692, 6.386, 6.237], [2.645, 0.876, 9.323], [8.342, 5.941, 8.846], [5.601, 6.44, 11.556], [9.588, 5.448, 9.788], [0.071, 2.704, 6.578], [8.96, 0.892, 5.602], [2.179, 4.481, 9.958], [1.256, 0.117, 11.784], [8.734, 4.658, 12.183], [10.092, 8.468, 11.406], [9.948, 10.167, 6.069], [8.339, 5.241, 7.405], [8.464, 3.611, 5.387], [7.527, 1.542, 8.981], [9.89, 6.979, 11.914], [0.843, 9.116, 12.243], [4.979, 1.418, 12.045], [4.161, 2.634, 6.571], [5.199, 0.071, 7.72], [8.218, 5.172, 5.786], [0.951, 0.298, 6.067], [2.693, 2.35, 5.9], [10.4, 7.28, 5.787], [2.547, 5.174, 7.33], [3.906, 0.121, 8.698], [10.391, 8.519, 9.807], [8.208, 7.57, 8.687], [5.4, 6.366, 7.253], [3.919, 6.022, 5.203], [6.625, 0.3, 8.428], [1.715, 1.569, 8.228], [3.172, 2.005, 10.323], [4.995, 1.237, 6.594], [9.597, 8.398, 8.417], [3.162, 4.442, 8.658], [3.12, 7.67, 7.131], [1.366, 6.71, 5.385], [5.499, 6.198, 9.967], [7.664, 1.186, 12.237], [1.767, 9.724, 23.793], [1.768, 6.226, 23.797], [7.498, 4.888, 18.719], [3.765, 4.567, 19.696], [1.765, 2.723, 23.793], [6.513, 9.495, 18.646], [10.035, 6.203, 20.136], [3.955, 1.099, 19.687], [10.066, 4.068, 17.955], [2.711, 2.733, 19.807], [3.9, 3.832, 15.176], [0.041, 1.104, 17.951], [4.172, 4.476, 21.784], [5.189, 6.203, 20.062], [9.422, 4.482, 21.782], [2.918, 7.974, 23.369], [5.317, 9.921, 20.176], [0.08, 9.637, 19.732], [9.425, 7.974, 21.784], [2.651, 6.17, 20.055], [2.914, 0.974, 23.366], [6.693, 0.976, 21.98], [9.27, 3.566, 16.069], [0.332, 9.724, 22.264], [5.583, 6.226, 22.268], [3.565, 7.882, 19.776], [9.221, 8.001, 19.619], [9.418, 0.98, 21.781], [1.447, 4.476, 21.979], [9.458, 9.728, 23.732], [9.456, 2.728, 23.733], [7.964, 2.489, 17.141], [9.46, 6.226, 23.739], [4.906, 8.117, 18.288], [3.027, 9.478, 16.268], [1.487, 10.006, 18.045], [9.187, 4.381, 19.701], [6.697, 4.477, 21.978], [5.374, 1.112, 18.101], [0.075, 2.723, 20.073], [7.351, 7.668, 18.896], [4.168, 0.975, 21.783], [7.019, 6.225, 23.796], [4.209, 9.727, 23.741], [3.882, 6.443, 16.52], [6.58, 3.01, 18.469], [8.164, 0.976, 23.365], [2.785, 9.9, 19.695], [4.209, 6.223, 23.737], [8.168, 7.975, 23.368], [1.452, 7.975, 21.977], [2.914, 4.473, 23.367], [7.016, 2.728, 23.794], [6.699, 7.974, 21.979], [5.579, 2.727, 22.267], [7.018, 9.724, 23.794], [9.159, 0.858, 19.623], [2.721, 1.184, 17.715], [5.58, 9.724, 22.268], [2.078, 8.005, 18.176], [8.023, 9.742, 20.157], [0.329, 2.726, 22.264], [8.134, 0.051, 17.916], [8.166, 4.476, 23.367], [1.443, 0.975, 21.977], [1.254, 2.85, 18.27], [0.331, 6.227, 22.268], [5.29, 2.746, 20.147], [6.491, 8.218, 14.926], [4.174, 7.981, 21.786], [4.206, 2.725, 23.736], [0.994, 3.455, 16.103], [9.806, 7.502, 15.859], [2.482, 4.458, 17.966], [1.424, 6.838, 15.691], [9.225, 0.289, 16.237], [9.521, 1.844, 15.1], [5.517, 3.486, 14.497], [8.006, 2.541, 19.844], [9.648, 7.395, 17.702], [0.288, 9.457, 16.412], [5.463, 5.37, 13.876], [7.119, 3.96, 15.192], [9.274, 5.493, 15.178], [4.819, 7.815, 13.746], [2.47, 4.825, 16.017], [7.666, 5.332, 13.716], [5.894, 9.68, 16.322], [4.477, 0.553, 16.328], [2.741, 7.749, 16.545], [8.453, 9.08, 15.356], [3.086, 3.431, 12.357], [5.1, 4.397, 18.056], [5.985, 6.296, 18.016], [6.761, 6.842, 16.234]]}, "structure_after_r2SCAN": {"cell_angstrom": [10.5, 10.5, 29.0], "elements": "O Si O Si O O O Si Si Si Si O O O O O O O Si O O O O O O O O Si Si O O O Si Si Si Si O O O O O Si O Si Si O O Si O O O Si Si Si O O Si O O O O O O O O O O Si Si O O Si O O O O Hf O Hf O Hf O O O O O O O Hf O O O O Hf O Hf Hf Hf Hf Hf O O O O O O O O Hf Hf O O O O O O O O Hf Hf O O Hf O Hf O O Hf O Hf O Hf O O Hf O Hf O Hf Hf O Hf O O O Zr O O Zr O Ge O O O O O O O Zr Zr O Zr Ge O O O Zr O", "tags": "111000110111011110001100110111010010110011110001111000000001000001000001122112111111121221121221221122221211112111222112122222222112112122121122111111111111111111111111", "positions_angstrom": [[7.27, 7.31, 13.574], [3.425, 1.918, 11.879], [6.624, 2.432, 10.068], [8.991, 2.382, 6.306], [5.299, 9.043, 7.205], [9.316, 6.219, 5.22], [2.42, 0.849, 12.608], [8.86, 0.602, 11.418], [4.609, 7.704, 7.788], [2.195, 4.644, 11.481], [6.347, 2.211, 11.694], [1.75, 10.386, 10.251], [9.418, 9.768, 7.568], [10.374, 1.038, 11.849], [6.938, 5.614, 9.581], [2.921, 6.018, 12.001], [4.388, 5.119, 9.459], [3.86, 3.095, 8.093], [1.38, 1.75, 6.665], [6.755, 5.609, 5.212], [4.593, 1.887, 14.665], [4.905, 7.609, 9.371], [10.026, 8.776, 5.219], [5.055, 3.831, 5.954], [6.051, 3.499, 12.646], [8.739, 0.952, 9.835], [8.08, 2.36, 7.66], [4.326, 6.499, 12.682], [9.748, 5.434, 11.432], [0.636, 4.727, 11.912], [10.437, 7.407, 7.418], [8.769, 9.486, 11.659], [5.292, 5.45, 5.886], [2.692, 6.386, 6.237], [2.631, 0.86, 9.323], [8.342, 5.941, 8.846], [5.508, 6.352, 11.547], [9.564, 5.461, 9.796], [0.071, 2.704, 6.578], [8.96, 0.892, 5.602], [2.076, 4.419, 9.862], [1.223, 0.119, 11.776], [8.503, 4.728, 12.123], [10.035, 8.487, 11.419], [9.948, 10.167, 6.069], [8.339, 5.241, 7.405], [8.464, 3.611, 5.387], [7.509, 1.558, 8.973], [9.808, 6.994, 11.932], [0.792, 9.127, 12.248], [4.95, 1.388, 11.939], [4.161, 2.634, 6.571], [5.199, 0.071, 7.72], [8.218, 5.172, 5.786], [0.951, 0.298, 6.067], [2.693, 2.35, 5.9], [10.4, 7.28, 5.787], [2.547, 5.174, 7.33], [3.906, 0.121, 8.698], [10.356, 8.526, 9.823], [8.208, 7.57, 8.687], [5.4, 6.366, 7.253], [3.919, 6.022, 5.203], [6.625, 0.3, 8.428], [1.715, 1.569, 8.228], [3.116, 2.006, 10.314], [4.995, 1.237, 6.594], [9.597, 8.398, 8.417], [3.162, 4.442, 8.658], [3.12, 7.67, 7.131], [1.366, 6.71, 5.385], [5.483, 6.179, 9.945], [7.622, 1.311, 12.182], [0.902, 9.829, 23.462], [0.903, 6.331, 23.466], [6.736, 4.944, 18.32], [2.966, 4.675, 19.364], [0.9, 2.829, 23.462], [5.732, 9.572, 18.342], [9.196, 6.315, 19.801], [3.154, 1.176, 19.344], [9.338, 4.178, 17.671], [1.919, 2.819, 19.482], [3.272, 3.987, 15.049], [-0.728, 1.211, 17.652], [3.307, 4.581, 21.453], [4.385, 6.302, 19.719], [8.557, 4.587, 21.451], [2.053, 8.08, 23.038], [4.48, 10.005, 19.838], [-0.736, 9.758, 19.428], [8.56, 8.079, 21.453], [1.856, 6.296, 19.694], [2.049, 1.08, 23.035], [5.828, 1.082, 21.649], [8.55, 3.628, 15.844], [-0.533, 9.829, 21.933], [4.718, 6.331, 21.937], [2.784, 7.996, 19.426], [8.406, 8.117, 19.28], [8.554, 1.086, 21.45], [0.582, 4.581, 21.648], [8.593, 9.833, 23.401], [8.591, 2.834, 23.402], [7.293, 2.404, 16.906], [8.595, 6.331, 23.408], [4.146, 8.221, 17.94], [2.384, 9.561, 15.737], [0.659, 10.089, 17.789], [8.385, 4.48, 19.375], [5.832, 4.582, 21.647], [4.607, 1.191, 17.762], [-0.75, 2.819, 19.758], [6.548, 7.736, 18.652], [3.303, 1.081, 21.452], [6.154, 6.331, 23.465], [3.344, 9.832, 23.41], [3.154, 6.548, 16.185], [5.793, 3.073, 18.148], [7.299, 1.082, 23.034], [1.959, 9.982, 19.414], [3.344, 6.328, 23.406], [7.303, 8.08, 23.036], [0.587, 8.08, 21.646], [2.05, 4.579, 23.036], [6.151, 2.833, 23.463], [5.834, 8.079, 21.648], [4.714, 2.832, 21.936], [6.153, 9.83, 23.463], [8.329, 0.974, 19.299], [1.963, 1.206, 17.41], [4.715, 9.83, 21.937], [1.372, 8.148, 17.768], [7.184, 9.872, 19.884], [-0.536, 2.831, 21.933], [7.434, -0.021, 17.626], [7.301, 4.582, 23.036], [0.578, 1.08, 21.646], [0.498, 2.94, 17.96], [-0.534, 6.332, 21.937], [4.484, 2.835, 19.799], [5.932, 8.383, 14.684], [3.309, 8.086, 21.455], [3.341, 2.83, 23.405], [0.311, 3.478, 15.851], [9.078, 7.625, 15.51], [1.697, 4.584, 17.677], [0.697, 6.95, 15.337], [8.495, 0.454, 15.964], [8.827, 1.984, 14.795], [4.904, 3.644, 14.355], [7.173, 2.651, 19.553], [8.866, 7.547, 17.355], [-0.428, 9.573, 16.095], [4.927, 5.427, 13.754], [6.499, 4.088, 15.094], [8.677, 5.518, 14.96], [4.386, 7.933, 13.391], [1.724, 4.925, 15.731], [7.18, 5.371, 13.49], [5.188, 9.821, 15.997], [3.723, 0.637, 15.962], [2.032, 7.883, 16.14], [7.77, 9.29, 15.024], [3.026, 3.457, 12.283], [4.322, 4.482, 17.745], [5.206, 6.38, 17.697], [6.108, 7.042, 16.02]]}, "run_times": ["melt and quench of 2 cells with the learned potential PET-MAD, 64 runs (168 atoms): 2,061 to 4,903 s each on 4 vCPUs (AMD EPYC, Intel Xeon).", "r²SCAN relaxation, 128 runs (168 atoms): 101 to 600 s each on 16 vCPUs (AMD EPYC, Intel Xeon).", "HSE06 single point, 4 runs (168 atoms): 434 to 776 s each on 16 vCPUs (AMD EPYC, Intel Xeon)."]}